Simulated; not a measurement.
{"formula": "MgAl2C2", "space_group": "P-3m1", "property": "point defect", "of": {"defect": "Al on Mg's site"}, "method": {"name": "HSE06 supercell at one k-point, with the atoms held where r²SCAN left them after a search in PBEsol, and corrected for its size", "program": "VASP 6.6.1, with our DFT code for the band gap and the permittivities, and pydefect 0.10.1 for the correction", "known_error": "This sort of defect wasn't checked systematically, but donors' levels deeper than 0.1 eV were 0.3 eV from measured ones on average, and anion vacancies' 0.5 eV."}, "notes": ["Charges from +1 to −1 were calculated, in a supercell of 90 atoms whose images lie 10.1 Å apart. There, at one mean-value k-point, away from Γ, VASP relaxed ten defect structures with PBEsol, and then, with r²SCAN, the best at each charge that the defect held. A relaxation stops, often at its first step in the second functional, once it is predicted to gain under 4 meV more in the first or 8 meV in the second, and that gain is counted. One that runs out of steps may have up to 50 meV left. The size correction (after Kumagai and Oba) uses a static permittivity of 15 to 30 by axis.", "Only the nearest neighbours are listed, so longer bonds may be left out.", "The remaining notes are on the crystal's structure and ground state.", "The gap in r²SCAN is typically 20 to 30% too narrow, by our tests."], "caution": "Some of these results are doubtful; see the notes after them.", "values": {"host_band_gap_eV": 2.49, "stable_charges": [1, 0], "transition_levels": [{"charges": "+1/0", "above_valence_band_eV": 2.48, "below_conduction_band_eV": 0.01, "kind": "shallow donor"}]}, "structure": {"cell": {"a": 3.373, "c": 5.785}, "sites": [["Mg", "1a", 0, 0, 0], ["Al", "2d", "1/3", "2/3", 0.3506], ["C", "2d", "1/3", "2/3", 0.7296]], "relaxed_in": "r²SCAN", "starting_structure": "a measured one from the Crystallography Open Database"}, "ground_state": {"method": "r²SCAN", "program": "our DFT code", "energy_above_hull_meV_per_atom": 0, "magnetic_order": "none"}, "notes_on_the_results": {"notes": ["VASP then ran HSE06 on two of the defect's structures and on the perfect cell, with the atoms held. Those are the states that were stable in r²SCAN or might become so, and the hybrid hasn't tested any other charge. The valence-band top is the perfect cell's highest level, moved by r²SCAN's step from its k-point to the true top, and the gap of 2.5 eV is HSE06's by our DFT code.", "As the Fermi level rises through the gap, the defect's charge goes from +1 to 0. (+1/0) is shallow: no deeper state of its electron was found, and a hydrogen-like model with a calculated band mass of 0.37 free-electron masses binds it by roughly 0.014 eV. No negative state was found to be stable in the gap.", "Counting from the valence-band top, the study from r²SCAN's energies, in the same gap, has (+1/0) shallow, about 0.014 eV from the conduction-band bottom by a hydrogen-like model.", "At a charge of +1, it has 6 C at 2.38 to 2.46 Å and 6 Al at 2.80 to 2.82 Å, where Mg had 6 C at 2.50 Å and 6 Al at 2.81 Å.", "In HSE06 some of the charge is in a band at a charge of 0, so that state is left out.", "At a charge of −1 the extra electrons spread widely from each of the search's usual starting structures that settled in PBEsol, whose conduction band lies too low. So four distorted starting structures were relaxed again at a k-point where that band lies 0.37 eV higher. None gave a settled structure with those electrons localised in the gap. A DX centre isn't ruled out.", "These further numbers aren't settled. A state at a charge of 0 isn't counted, since some of the charge is in a band. If it is counted, then by HSE06's own states, at +1 and 0, (+1/0) lies 0.14 eV inside the conduction band. The energy of so spread an electron depends on the cell. At its one k-point, the perfect crystal's lowest empty level lies 0.41 eV above the conduction-band bottom, and the electron gains up to 0.13 eV by exchange with itself.", "A shallow level's depth isn't the hybrid's own, since the model takes its mass and permittivity from the study in r²SCAN. HSE06 often makes so wide a gap too narrow, by a few tenths of an eV or, in the widest, by over 2 eV, so levels may lie further from one edge or both than is given, and one just inside the true gap may be missed."]}, "run_times": {"this_property": ["Our DFT code, r²SCAN single point (5 atoms, 196 k-points): 5 s on 4 vCPUs (AMD EPYC).", "Our DFT code, HSE06 single point with band energies (5 atoms, 196 k-points, bands at 3 k-points): 16 s on 16 vCPUs (AMD EPYC).", "Our DFT code, r²SCAN single point with band energies (5 atoms, 375 k-points, bands at 4 k-points): 3 s on 4 vCPUs (Intel Xeon 6975P-C).", "Our DFT code, r²SCAN DFPT Γ-point phonons, permittivity and Born charges with their ground state (5 atoms, 196 k-points, further k-points of its own for the field's response): 10 s on 4 vCPUs (AMD EPYC 9R45).", "pydefect, finite-size charge corrections, 10 runs: 2 to 3 s each on 4 vCPUs, summing to 29 s.", "Its runs, timed or not, include those on the perfect crystal, and the semilocal search for the defect's structures."]}}